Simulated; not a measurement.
{"formula": "Ba2ZnB6O12", "space_group": "P-1", "property": "electric field gradients and quadrupole couplings", "method": {"name": "r²SCAN", "program": "dft", "known_error": "In our tests on 74 crystals, 83 quadrupole couplings of various elements lay typically 10% from the measured ones, and within 25% four times in five, though small ones can be far off."}, "notes": ["The gradients are for atoms at rest. Vzz is the tensor's principal value of largest size. A coupling is the size of eQVzz/h, for the isotope's tabulated quadrupole moment Q (Stone, IAEA, INDC(NDS)-0833, 2021). A site's number counts its element's sites in the structure's order.", "The remaining notes are on the crystal's structure and ground state.", "The gap in r²SCAN is typically 20 to 30% too narrow, by our tests."], "values": {"sites": {"Ba1": {"Vzz_1e21_V_per_m2": 8.4, "asymmetry": 0.09, "isotope": "137Ba", "quadrupole_coupling_size_MHz": 47.9, "highest_NQR_line_MHz": 24.0}, "Ba2": {"Vzz_1e21_V_per_m2": 3.08, "asymmetry": 0.43, "isotope": "137Ba", "quadrupole_coupling_size_MHz": 17.6, "highest_NQR_line_MHz": 9.05}, "Zn": {"Vzz_1e21_V_per_m2": 9.76, "asymmetry": 0.38, "isotope": "67Zn", "quadrupole_coupling_size_MHz": 28.8, "highest_NQR_line_MHz": 8.41}, "B1": {"Vzz_1e21_V_per_m2": 2.53, "asymmetry": 0.57, "Vzz_axis": "at 90° to its shortest bond (to O)", "isotope": "11B", "quadrupole_coupling_size_MHz": 2.48, "highest_NQR_line_MHz": 1.31}, "B2": {"Vzz_1e21_V_per_m2": 2.69, "asymmetry": 0.35, "Vzz_axis": "at 90° to its shortest bond (to O)", "isotope": "11B", "quadrupole_coupling_size_MHz": 2.64, "highest_NQR_line_MHz": 1.35}, "B3": {"Vzz_1e21_V_per_m2": 2.53, "asymmetry": 0.54, "Vzz_axis": "at 89° to its shortest bond (to O)", "isotope": "11B", "quadrupole_coupling_size_MHz": 2.48, "highest_NQR_line_MHz": 1.3}, "B4": {"Vzz_1e21_V_per_m2": 2.57, "asymmetry": 0.64, "Vzz_axis": "at 90° to its shortest bond (to O)", "isotope": "11B", "quadrupole_coupling_size_MHz": 2.52, "highest_NQR_line_MHz": 1.34}, "B5": {"Vzz_1e21_V_per_m2": 2.56, "asymmetry": 0.63, "Vzz_axis": "at 90° to its shortest bond (to O)", "isotope": "11B", "quadrupole_coupling_size_MHz": 2.51, "highest_NQR_line_MHz": 1.34}, "B6": {"Vzz_1e21_V_per_m2": 2.57, "asymmetry": 0.65, "Vzz_axis": "at 90° to its shortest bond (to O)", "isotope": "11B", "quadrupole_coupling_size_MHz": 2.52, "highest_NQR_line_MHz": 1.34}, "O1": {"Vzz_1e21_V_per_m2": 7.92, "asymmetry": 0.52, "isotope": "17O", "quadrupole_coupling_size_MHz": 4.9, "highest_NQR_line_MHz": 1.4}, "O2": {"Vzz_1e21_V_per_m2": -5.84, "asymmetry": 0.31, "isotope": "17O", "quadrupole_coupling_size_MHz": 3.62, "highest_NQR_line_MHz": 1.07}, "O3": {"Vzz_1e21_V_per_m2": 7.89, "asymmetry": 0.52, "isotope": "17O", "quadrupole_coupling_size_MHz": 4.88, "highest_NQR_line_MHz": 1.4}, "O4": {"Vzz_1e21_V_per_m2": 5.71, "asymmetry": 0.76, "isotope": "17O", "quadrupole_coupling_size_MHz": 3.53, "highest_NQR_line_MHz": 0.971}, "O5": {"Vzz_1e21_V_per_m2": -6.23, "asymmetry": 0.24, "isotope": "17O", "quadrupole_coupling_size_MHz": 3.86, "highest_NQR_line_MHz": 1.14}, "O6": {"Vzz_1e21_V_per_m2": 7.98, "asymmetry": 0.45, "isotope": "17O", "quadrupole_coupling_size_MHz": 4.94, "highest_NQR_line_MHz": 1.43}, "O7": {"Vzz_1e21_V_per_m2": 7.65, "asymmetry": 0.45, "isotope": "17O", "quadrupole_coupling_size_MHz": 4.74, "highest_NQR_line_MHz": 1.37}, "O8": {"Vzz_1e21_V_per_m2": 7.71, "asymmetry": 0.51, "isotope": "17O", "quadrupole_coupling_size_MHz": 4.77, "highest_NQR_line_MHz": 1.37}, "O9": {"Vzz_1e21_V_per_m2": -5.85, "asymmetry": 0.73, "isotope": "17O", "quadrupole_coupling_size_MHz": 3.62, "highest_NQR_line_MHz": 1.0}, "O10": {"Vzz_1e21_V_per_m2": 5.62, "asymmetry": 0.76, "isotope": "17O", "quadrupole_coupling_size_MHz": 3.48, "highest_NQR_line_MHz": 0.958}, "O11": {"Vzz_1e21_V_per_m2": 7.73, "asymmetry": 0.42, "isotope": "17O", "quadrupole_coupling_size_MHz": 4.79, "highest_NQR_line_MHz": 1.39}, "O12": {"Vzz_1e21_V_per_m2": -6.02, "asymmetry": 0.28, "isotope": "17O", "quadrupole_coupling_size_MHz": 3.73, "highest_NQR_line_MHz": 1.1}}}, "structure": {"cell": {"a": 7.163, "b": 7.203, "c": 11.794, "alpha": 96.45, "beta": 94.33, "gamma": 119.74}, "sites": [["Ba", "2i", 0.1544, 0.3182, 0.4467], ["Ba", "2i", 0.2364, 0.4192, 0.7915], ["Zn", "2i", 0.3927, 0.8626, 0.086], ["B", "2i", 0.1226, 0.0488, 0.132], ["B", "2i", 0.1338, 0.8232, 0.8811], ["B", "2i", 0.2498, 0.4292, 0.1238], ["B", "2i", 0.2501, 0.9204, 0.3753], ["B", "2i", 0.3615, 0.8275, 0.6299], ["B", "2i", 0.4957, 0.2167, 0.6308], ["O", "2i", 0.0387, 0.3879, 0.1279], ["O", "2i", 0.0537, 0.8904, 0.3813], ["O", "2i", 0.0888, 0.9861, 0.8679], ["O", "2i", 0.1477, 0.8778, 0.1267], ["O", "2i", 0.1948, 0.6301, 0.6276], ["O", "2i", 0.2894, 0.2601, 0.1345], ["O", "2i", 0.2943, 0.7512, 0.3713], ["O", "2i", 0.3303, 0.0062, 0.6373], ["O", "2i", 0.3374, 0.86, 0.9054], ["O", "2i", 0.4127, 0.6174, 0.1072], ["O", "2i", 0.4266, 0.1296, 0.3756], ["O", "2i", 0.4612, 0.3799, 0.6265]], "relaxed_in": "r²SCAN", "starting_structure": "a measured one from the Crystallography Open Database"}, "ground_state": {"method": "r²SCAN", "program": "dft", "energy_above_hull_meV_per_atom": 9, "magnetic_order": "none"}, "notes_on_the_results": {"notes": ["By Löwdin's projections, B2's p orbital along the axis of Vzz holds 0.51 electrons, and the two across it 0.62 each on average; B4's p orbital along the axis of Vzz holds 0.53 electrons, and the two across it 0.63 each on average; B6's p orbital along the axis of Vzz holds 0.54 electrons, and the two across it 0.63 each on average. These counts move charge from anions to cations, so they compare only between sites with like neighbours, and to about 0.03 electron. In our tests an imbalance of under 0.2 electron followed the gradient poorly."]}, "run_times": {"this_property": ["r²SCAN single point with electric field gradients (42 atoms, 90 k-points): 16 s on 16 vCPUs (AMD EPYC).", "r²SCAN single point (42 atoms, 90 k-points): 31 s on 16 vCPUs (AMD EPYC).", "Together these used 13 vCPU-minutes."]}}